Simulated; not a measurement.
{"material": "P-3m1 Ge₂As₂Te₅(0001) on Immm CsS(101)", "family": "junctions of semiconductors and insulators", "design": {"substrate": "CsS", "film": "Ge2As2Te5", "fit": 1}, "method": "One abrupt interface between two stoichiometric slabs in vacuum, at 0 K, with the film strained to the substrate. Indices are on the axes of each space group's standard setting. Each crystal was relaxed beforehand in r²SCAN+rVV10 in VASP. The learned potential PET-MAD ranked its faces and endings, and with D3 chose the arrangement, and but for magnetic metals and some other magnets set the film's thinning and inner displacements and each slab's far face, which DFT holds as they are. r²SCAN+rVV10 in our DFT code (PAW, 480 eV, dipole correction) relaxed up to 6 Å on each side of the interface, and the same atoms of each slab alone, for up to three pairs of endings. The values are those of the pair with the highest work of separation less the cost of its two cuts, which is the potential's less what the bare slabs gain in DFT. Band edges are those of the unstrained bulk crystals in HSE06, plus any spin–orbit shift from r²SCAN in VASP, lined up by the atoms' potentials in each slab's middle, and followed to the interface along any field there.", "check_against_measurements": {"summary": "The valence offsets were compared with published measurements on 103 pairs, whatever face was measured, and the conduction offsets on 40, many of them derived from measured gaps. They were 0.91 and 0.93 eV off (root mean square). Half of the valence offsets were within 0.38 eV, but 19 missed by over 1 eV, and the worst by 3.9 eV. Sorted afterwards, those with a face that is said to be made neutral by a partly filled plane, or with a warning of a field, did no better than predicting no change, and those with a gap of over 6 eV were about 1.2 eV off. The work and the dipole are unchecked. About a fifth of the library was added after this comparison: most of its magnets, ordered alloys and semimetals, every crystal of over 24 atoms, and those with Pr, Nd or a noble gas.", "properties": {"valence offset": {"bar": "missed, with a mean error in a change of 0.92 eV, against a bar of 0.35 and 1.76 for predicting no change", "least_change_taken_as_resolved": "0.95 eV"}, "conduction offset": {"bar": "missed, with a mean error in a change of 0.70 eV, against a bar of 0.35 and 1.42 for predicting no change", "least_change_taken_as_resolved": "0.95 eV"}}}, "known_limit": "Our DFT code often warns that a k-mesh, which is shifted off Γ, lacks the crystal's symmetry. For 107 bulk crystals with that warning, the HSE06 gaps were within 0.1 eV of VASP's. Its effect on the slabs is untested.", "warnings": ["Spin–orbit coupling may close or invert Ge₂As₂Te₅'s gap, which these edges don't allow for, so they may be out by a few tenths of an eV.", "Nothing tests how far the two crystals would react in time, or whether this interface could be grown. Other faces, endings or oxygen contents can give very different values."], "caution": "Some of these results are doubtful; see the notes after them.", "substrate": {"formula": "CsS", "space_group": "Immm", "lattice_lengths_A": [5.132, 7.331, 8.886], "face": "(101)", "cells_in_the_ending": 1, "outer_planes_before_relaxing": "Cs, S₂ at 1.2 Å, Cs at 2.4 Å", "on_the_relaxed_bare_face": "each element's outermost atom lies at a depth of 0.0 Å for Cs and 1.1 Å for S", "hse06_gap_eV": 2.7, "r2scan_rvv10_gap_without_spin_orbit_coupling_eV": 1.91, "spin_orbit_coupling_included": true, "bare_ionisation_energy_eV": 3.16, "bare_electron_affinity_eV": 0.45}, "film": {"formula": "Ge2As2Te5", "space_group": "P-3m1", "lattice_lengths_A": [4.111, 4.111, 16.885], "face": "(0001)", "cells_in_the_ending": 1, "outer_planes_before_relaxing": "Te, As at 1.5 Å", "on_the_relaxed_bare_face": "each element's outermost atom lies at a depth of 0.0 Å for Te, 1.5 Å for As and 5.1 Å for Ge", "note": "The lattice lengths are the unstrained crystal's, and the bare levels the strained film's.", "hse06_gap_eV": 0.45, "r2scan_rvv10_gap_without_spin_orbit_coupling_eV": 0.33, "spin_orbit_coupling_included": true, "bare_ionisation_energy_eV": 4.84, "bare_electron_affinity_eV": 4.39}, "fit": "10 cells of Ge₂As₂Te₅(0001) on 4 of CsS(101), with [1-100] along [010], in 150.4 Å² and 260 atoms; the film is strained by +3.0% and −0.2% in the plane and −0.9% along its normal", "values": {"valence_offset_eV": -0.08, "conduction_offset_eV": -2.34, "work_of_separation_J_per_m2": 0.22, "shortest_distance_across_A": 3.81, "interface_dipole_eV": 1.6, "alignment": "between types I and II, as the two valence edges are nearly level"}, "standard_errors": {"valence_offset_eV": 0.2, "conduction_offset_eV": 0.2, "interface_dipole_eV": 0.2}, "definitions": {"valence_offset_eV": "The film's valence edge less the substrate's.", "conduction_offset_eV": "The film's conduction edge less the substrate's.", "work_of_separation_J_per_m2": "The energy to part the interface into two relaxed slabs, with the film still strained.", "shortest_distance_across_A": "The shortest distance between an atom of the substrate and one of the film.", "interface_dipole_eV": "How far joining raises the film's levels against the substrate's, from where a common vacuum level puts them.", "standard_errors": "Rough allowances for tied endings, a field in a slab, charge in r²SCAN's bands or a semimetal's gap on the k-mesh. They aren't statistical, and leave out the method's own error."}, "search": ["the learned potential PET-MAD, with D3's dispersion, relaxed 32 placings, and has a work of separation of 0.30 J/m² for this one", "CsS ends, before relaxing and in one cell of its face, in Cs, S₂ at 1.2 Å, Cs at 2.4 Å", "Ge₂As₂Te₅ ends, before relaxing and in one cell of its face, in Te, As at 1.5 Å"], "other_endings": [], "bonding": "shortest distance across 3.81 Å (Te–Cs, the film's atom first); contacts within 1.17 times their covalent radii and 0.7 Å of both atoms' shortest: Te–Cs 6.6 per nm² at 3.81–4.22 Å", "structure": {"cell_A": [[4.262, 5.965, 0.0], [-16.698, 11.93, 0.0], [0.0, 0.0, 67.2]], "symbols": "Cs S S Cs Cs S S Cs Cs S S Cs Cs S S Cs Cs S S Cs Cs S S Cs Cs S S Cs Cs S S Cs Cs S S Cs Cs S S Cs Cs S S Cs Cs S S Cs Cs S S Cs Cs S S Cs Cs S S Cs Cs S S Cs Cs S S Cs Cs S S Cs Cs S S Cs Cs S S Cs Te As Te Ge Te Ge Te As Te Te As Te Ge Te Ge Te As Te Te As Te Ge Te Ge Te As Te Te As Te Ge Te Ge Te As Te Te As Te Ge Te Ge Te As Te Te As Te Ge Te Ge Te As Te Te As Te Ge Te Ge Te As Te Te As Te Ge Te Ge Te As Te Te As Te Ge Te Ge Te As Te Te As Te Ge Te Ge Te As Te Te As Te Ge Te Ge Te As Te Te As Te Ge Te Ge Te As Te Te As Te Ge Te Ge Te As Te Te As Te Ge Te Ge Te As Te Te As Te Ge Te Ge Te As Te Te As Te Ge Te Ge Te As Te Te As Te Ge Te Ge Te As Te Te As Te Ge Te Ge Te As Te Te As Te Ge Te Ge Te As Te Te As Te Ge Te Ge Te As Te", "substrate_atoms": 80, "positions_from_the_learned_potential_A": [[-8.72, 10.74, 6.79], [-6.88, 8.12, 7.91], [-5.64, 9.83, 7.89], [-3.74, 7.18, 9.06], [-6.65, 9.26, 11.16], [-4.75, 6.6, 12.34], [-3.52, 8.32, 12.34], [-9.96, 11.62, 13.52], [-4.56, 7.77, 15.61], [-4.7, 11.08, 16.78], [-7.74, 6.82, 16.78], [-7.88, 10.13, 17.96], [-2.48, 6.27, 20.05], [-8.92, 9.58, 21.23], [-7.69, 11.3, 21.23], [-5.78, 8.62, 22.44], [-8.72, 10.64, 24.59], [-6.82, 7.97, 25.65], [-5.61, 9.68, 25.67], [-3.71, 7.1, 26.9], [-15.02, 10.74, 6.79], [-8.93, 14.08, 7.91], [-11.95, 9.83, 7.89], [-10.05, 7.18, 9.06], [-12.95, 9.26, 11.16], [-6.79, 12.57, 12.34], [-9.83, 8.32, 12.34], [-12.01, 17.59, 13.52], [-6.61, 13.73, 15.61], [-11.01, 11.08, 16.78], [-9.78, 12.79, 16.78], [-14.18, 10.13, 17.96], [-4.52, 12.24, 20.05], [-10.96, 15.55, 21.23], [-14.0, 11.3, 21.23], [-12.09, 8.64, 22.44], [-14.97, 10.73, 24.59], [-8.87, 13.98, 25.63], [-11.88, 9.7, 25.7], [-5.87, 12.97, 26.95], [-0.37, 4.77, 6.79], [1.47, 2.15, 7.91], [2.7, 3.87, 7.89], [-12.09, 13.15, 9.06], [1.7, 3.3, 11.16], [-13.09, 12.57, 12.34], [-11.87, 14.28, 12.34], [-1.62, 5.66, 13.52], [-12.91, 13.73, 15.61], [3.65, 5.11, 16.78], [0.61, 0.86, 16.78], [0.47, 4.17, 17.96], [-10.82, 12.24, 20.05], [-0.57, 3.62, 21.23], [0.65, 5.33, 21.23], [-14.12, 14.62, 22.43], [-0.32, 4.76, 24.58], [-15.1, 14.05, 25.63], [-13.89, 15.76, 25.66], [-12.04, 13.11, 26.9], [-6.67, 4.77, 6.79], [-0.58, 8.12, 7.91], [-3.6, 3.87, 7.89], [-1.7, 1.22, 9.06], [-4.61, 3.3, 11.16], [1.56, 6.6, 12.34], [-1.48, 2.35, 12.34], [-3.66, 11.62, 13.52], [1.74, 7.77, 15.61], [-2.66, 5.11, 16.78], [-1.43, 6.82, 16.78], [-5.83, 4.17, 17.96], [3.83, 6.27, 20.05], [-2.61, 9.58, 21.23], [-5.65, 5.33, 21.23], [-3.73, 2.68, 22.43], [-2.41, 10.65, 24.6], [-0.45, 8.04, 25.65], [-3.53, 3.81, 25.64], [-1.59, 1.28, 26.92], [-1.28, 1.83, 60.41], [3.82, 5.46, 58.87], [1.09, 1.6, 57.06], [-1.43, 1.63, 55.37], [3.92, 5.57, 53.61], [0.96, 1.43, 51.85], [-1.32, 1.76, 50.17], [3.76, 5.34, 48.29], [1.04, 1.52, 46.77], [-1.31, 1.78, 43.69], [3.79, 5.43, 42.17], [1.07, 1.58, 40.32], [-1.43, 1.63, 38.63], [3.92, 5.57, 36.87], [0.96, 1.43, 35.1], [-1.35, 1.72, 33.43], [3.71, 5.29, 31.61], [1.01, 1.5, 30.02], [-4.62, 4.22, 60.41], [0.48, 7.85, 58.87], [-2.25, 3.99, 57.06], [-4.77, 4.02, 55.37], [0.58, 7.96, 53.61], [-2.38, 3.82, 51.85], [-4.66, 4.15, 50.17], [0.42, 7.72, 48.29], [-2.3, 3.9, 46.77], [-4.65, 4.17, 43.69], [0.45, 7.81, 42.17], [-2.27, 3.97, 40.32], [-4.77, 4.02, 38.63], [0.58, 7.96, 36.87], [-2.38, 3.82, 35.1], [-4.68, 4.12, 33.42], [0.38, 7.66, 31.6], [-2.32, 3.89, 30.01], [-0.81, 6.01, 60.41], [0.02, 3.68, 58.87], [1.55, 5.78, 57.06], [-0.97, 5.81, 55.37], [0.12, 3.78, 53.61], [1.42, 5.61, 51.85], [-0.86, 5.94, 50.17], [-0.04, 3.55, 48.29], [1.5, 5.69, 46.77], [-0.85, 5.96, 43.69], [-0.01, 3.64, 42.17], [1.53, 5.76, 40.32], [-0.97, 5.81, 38.63], [0.12, 3.78, 36.87], [1.42, 5.61, 35.1], [-0.88, 5.91, 33.43], [-0.09, 3.49, 31.58], [1.44, 5.62, 30.08], [-7.95, 6.61, 60.41], [-2.86, 10.24, 58.87], [-5.59, 6.37, 57.06], [-8.11, 6.4, 55.37], [-2.76, 10.34, 53.61], [-5.72, 6.2, 51.85], [-8.0, 6.53, 50.17], [-2.92, 10.11, 48.29], [-5.64, 6.29, 46.77], [-7.99, 6.56, 43.69], [-2.89, 10.2, 42.17], [-5.61, 6.36, 40.32], [-8.11, 6.4, 38.63], [-2.76, 10.34, 36.87], [-5.72, 6.2, 35.1], [-8.02, 6.51, 33.43], [-2.96, 10.06, 31.59], [-5.69, 6.25, 30.06], [-4.15, 8.4, 60.41], [-3.32, 6.06, 58.87], [-1.79, 8.16, 57.06], [-4.31, 8.19, 55.37], [-3.22, 6.17, 53.61], [-1.92, 7.99, 51.85], [-4.2, 8.32, 50.17], [-3.38, 5.94, 48.29], [-1.84, 8.08, 46.77], [-4.19, 8.35, 43.69], [-3.35, 6.02, 42.17], [-1.81, 8.14, 40.32], [-4.31, 8.19, 38.63], [-3.22, 6.17, 36.87], [-1.92, 7.99, 35.1], [-4.22, 8.29, 33.42], [-3.43, 5.87, 31.59], [-1.85, 8.09, 30.06], [-11.29, 8.99, 60.41], [-6.2, 12.62, 58.87], [-8.93, 8.76, 57.06], [-11.45, 8.79, 55.37], [-6.1, 12.73, 53.61], [-9.06, 8.59, 51.85], [-11.34, 8.92, 50.17], [-6.26, 12.5, 48.29], [-8.98, 8.68, 46.77], [-11.33, 8.94, 43.69], [-6.23, 12.59, 42.17], [-8.95, 8.74, 40.32], [-11.45, 8.79, 38.63], [-6.1, 12.73, 36.87], [-9.06, 8.59, 35.1], [-11.35, 8.89, 33.42], [-6.31, 12.42, 31.58], [-8.97, 8.7, 30.07], [-7.49, 10.78, 60.41], [-6.66, 8.45, 58.87], [-5.13, 10.55, 57.06], [-7.65, 10.58, 55.37], [-6.56, 8.55, 53.61], [-5.26, 10.38, 51.85], [-7.54, 10.71, 50.17], [-6.72, 8.32, 48.29], [-5.18, 10.47, 46.77], [-7.53, 10.73, 43.69], [-6.69, 8.41, 42.17], [-5.15, 10.53, 40.32], [-7.65, 10.58, 38.63], [-6.56, 8.55, 36.87], [-5.26, 10.38, 35.1], [-7.56, 10.68, 33.42], [-6.75, 8.28, 31.6], [-5.2, 10.43, 30.02], [-14.63, 11.38, 60.41], [-9.54, 15.01, 58.87], [-12.27, 11.15, 57.06], [-14.79, 11.18, 55.37], [-9.44, 15.12, 53.61], [-12.4, 10.98, 51.85], [-14.68, 11.3, 50.17], [-9.6, 14.88, 48.29], [-12.32, 11.06, 46.77], [-14.67, 11.33, 43.69], [-9.57, 14.97, 42.17], [-12.29, 11.13, 40.32], [-14.79, 11.18, 38.63], [-9.44, 15.12, 36.87], [-12.4, 10.98, 35.1], [-14.7, 11.27, 33.42], [-9.65, 14.83, 31.58], [-12.37, 11.0, 30.07], [-10.83, 13.17, 60.41], [-10.0, 10.83, 58.87], [-8.47, 12.94, 57.06], [-10.99, 12.96, 55.37], [-9.9, 10.94, 53.61], [-8.6, 12.77, 51.85], [-10.88, 13.09, 50.17], [-10.06, 10.71, 48.29], [-8.52, 12.85, 46.77], [-10.87, 13.12, 43.69], [-10.03, 10.8, 42.17], [-8.49, 12.92, 40.32], [-10.99, 12.96, 38.63], [-9.9, 10.94, 36.87], [-8.6, 12.77, 35.1], [-10.9, 13.07, 33.42], [-10.1, 10.67, 31.61], [-8.56, 12.83, 30.02], [2.53, 3.62, 60.41], [-13.34, 13.22, 58.87], [-11.81, 15.32, 57.06], [2.37, 3.42, 55.37], [-13.24, 13.33, 53.61], [-11.94, 15.15, 51.85], [2.48, 3.55, 50.17], [-13.4, 13.09, 48.29], [-11.86, 15.24, 46.77], [2.49, 3.57, 43.69], [-13.37, 13.18, 42.17], [-11.83, 15.3, 40.32], [2.37, 3.42, 38.63], [-13.24, 13.33, 36.87], [-11.94, 15.15, 35.1], [2.46, 3.52, 33.43], [-13.45, 13.02, 31.59], [-11.87, 15.25, 30.05]], "relaxed_positions_A": [[-8.72, 10.74, 6.79], [-6.88, 8.12, 7.91], [-5.64, 9.83, 7.89], [-3.74, 7.18, 9.06], [-6.65, 9.26, 11.16], [-4.75, 6.6, 12.34], [-3.52, 8.32, 12.34], [-9.96, 11.62, 13.52], [-4.56, 7.77, 15.61], [-4.7, 11.08, 16.78], [-7.74, 6.82, 16.78], [-7.88, 10.13, 17.96], [-2.48, 6.27, 20.05], [-8.92, 9.58, 21.23], [-7.69, 11.3, 21.23], [-5.79, 8.62, 22.41], [-8.74, 10.66, 24.55], [-6.83, 7.98, 25.67], [-5.62, 9.69, 25.7], [-3.69, 7.08, 26.76], [-15.02, 10.74, 6.79], [-8.93, 14.08, 7.91], [-11.95, 9.83, 7.89], [-10.05, 7.18, 9.06], [-12.95, 9.26, 11.16], [-6.79, 12.57, 12.34], [-9.83, 8.32, 12.34], [-12.01, 17.59, 13.52], [-6.61, 13.73, 15.61], [-11.01, 11.08, 16.78], [-9.78, 12.79, 16.78], [-14.18, 10.13, 17.96], [-4.52, 12.24, 20.05], [-10.96, 15.55, 21.23], [-14.0, 11.3, 21.23], [-12.09, 8.63, 22.41], [-15.01, 10.72, 24.55], [-8.87, 13.98, 25.64], [-11.9, 9.71, 25.72], [-5.82, 12.97, 26.8], [-0.37, 4.77, 6.79], [1.47, 2.15, 7.91], [2.7, 3.87, 7.89], [-12.09, 13.15, 9.06], [1.7, 3.3, 11.16], [-13.09, 12.57, 12.34], [-11.87, 14.28, 12.34], [-1.62, 5.66, 13.52], [-12.91, 13.73, 15.61], [3.65, 5.11, 16.78], [0.61, 0.86, 16.78], [0.47, 4.17, 17.96], [-10.82, 12.24, 20.05], [-0.57, 3.62, 21.23], [0.65, 5.33, 21.23], [-14.12, 14.62, 22.4], [-0.35, 4.76, 24.54], [-15.11, 14.03, 25.63], [-13.92, 15.76, 25.71], [-12.04, 13.08, 26.76], [-6.67, 4.77, 6.79], [-0.58, 8.12, 7.91], [-3.6, 3.87, 7.89], [-1.7, 1.22, 9.06], [-4.61, 3.3, 11.16], [1.56, 6.6, 12.34], [-1.48, 2.35, 12.34], [-3.66, 11.62, 13.52], [1.74, 7.77, 15.61], [-2.66, 5.11, 16.78], [-1.43, 6.82, 16.78], [-5.83, 4.17, 17.96], [3.83, 6.27, 20.05], [-2.61, 9.58, 21.23], [-5.65, 5.33, 21.23], [-3.74, 2.67, 22.4], [-2.43, 10.67, 24.55], [-0.46, 8.03, 25.66], [-3.56, 3.8, 25.68], [-1.58, 1.24, 26.77], [-1.27, 1.83, 60.39], [3.82, 5.46, 58.86], [1.09, 1.6, 57.04], [-1.43, 1.63, 55.36], [3.92, 5.57, 53.6], [0.96, 1.43, 51.83], [-1.32, 1.76, 50.16], [3.76, 5.34, 48.27], [1.04, 1.52, 46.76], [-1.31, 1.78, 43.67], [3.79, 5.43, 42.15], [1.07, 1.58, 40.3], [-1.43, 1.63, 38.61], [3.92, 5.57, 36.85], [0.96, 1.43, 35.09], [-1.33, 1.74, 33.4], [3.7, 5.29, 31.55], [1.03, 1.52, 29.99], [-4.61, 4.22, 60.39], [0.48, 7.85, 58.86], [-2.25, 3.99, 57.04], [-4.77, 4.02, 55.36], [0.59, 7.96, 53.6], [-2.38, 3.82, 51.83], [-4.66, 4.14, 50.16], [0.42, 7.72, 48.27], [-2.3, 3.9, 46.76], [-4.65, 4.17, 43.67], [0.45, 7.81, 42.15], [-2.27, 3.97, 40.3], [-4.77, 4.02, 38.61], [0.59, 7.96, 36.85], [-2.38, 3.82, 35.09], [-4.67, 4.14, 33.39], [0.37, 7.66, 31.56], [-2.31, 3.9, 29.98], [-0.81, 6.01, 60.39], [0.02, 3.67, 58.86], [1.55, 5.78, 57.04], [-0.97, 5.8, 55.36], [0.12, 3.78, 53.6], [1.42, 5.61, 51.83], [-0.86, 5.93, 50.16], [-0.04, 3.55, 48.27], [1.5, 5.69, 46.76], [-0.85, 5.96, 43.67], [-0.01, 3.64, 42.15], [1.54, 5.76, 40.3], [-0.97, 5.8, 38.61], [0.12, 3.78, 36.85], [1.42, 5.61, 35.09], [-0.87, 5.92, 33.4], [-0.1, 3.48, 31.53], [1.45, 5.64, 30.04], [-7.95, 6.6, 60.39], [-2.86, 10.23, 58.86], [-5.59, 6.37, 57.04], [-8.11, 6.4, 55.36], [-2.75, 10.34, 53.6], [-5.72, 6.2, 51.83], [-8.0, 6.53, 50.16], [-2.92, 10.11, 48.27], [-5.64, 6.29, 46.76], [-7.99, 6.55, 43.67], [-2.89, 10.2, 42.15], [-5.61, 6.35, 40.3], [-8.11, 6.4, 38.61], [-2.75, 10.34, 36.85], [-5.72, 6.2, 35.09], [-8.01, 6.53, 33.4], [-2.97, 10.05, 31.55], [-5.69, 6.26, 30.02], [-4.15, 8.39, 60.39], [-3.32, 6.06, 58.86], [-1.79, 8.16, 57.04], [-4.3, 8.19, 55.36], [-3.22, 6.17, 53.6], [-1.92, 7.99, 51.83], [-4.2, 8.32, 50.16], [-3.38, 5.93, 48.27], [-1.84, 8.08, 46.76], [-4.19, 8.34, 43.67], [-3.35, 6.02, 42.15], [-1.8, 8.14, 40.3], [-4.3, 8.19, 38.61], [-3.22, 6.17, 36.85], [-1.92, 7.99, 35.09], [-4.21, 8.3, 33.4], [-3.44, 5.87, 31.53], [-1.83, 8.1, 30.02], [-11.29, 8.99, 60.39], [-6.2, 12.62, 58.86], [-8.93, 8.76, 57.04], [-11.45, 8.79, 55.36], [-6.09, 12.73, 53.6], [-9.06, 8.59, 51.83], [-11.34, 8.92, 50.16], [-6.26, 12.49, 48.27], [-8.98, 8.67, 46.76], [-11.33, 8.94, 43.67], [-6.23, 12.58, 42.15], [-8.94, 8.74, 40.3], [-11.45, 8.79, 38.61], [-6.09, 12.73, 36.85], [-9.06, 8.59, 35.09], [-11.34, 8.91, 33.4], [-6.32, 12.42, 31.53], [-8.96, 8.72, 30.02], [-7.49, 10.78, 60.39], [-6.66, 8.45, 58.86], [-5.13, 10.55, 57.04], [-7.64, 10.58, 55.36], [-6.56, 8.55, 53.6], [-5.26, 10.38, 51.83], [-7.53, 10.71, 50.16], [-6.72, 8.32, 48.27], [-5.18, 10.46, 46.76], [-7.53, 10.73, 43.67], [-6.69, 8.41, 42.15], [-5.14, 10.53, 40.3], [-7.64, 10.58, 38.61], [-6.56, 8.55, 36.85], [-5.26, 10.38, 35.09], [-7.54, 10.7, 33.38], [-6.76, 8.27, 31.55], [-5.19, 10.44, 29.99], [-14.63, 11.38, 60.39], [-9.54, 15.01, 58.86], [-12.27, 11.14, 57.04], [-14.78, 11.17, 55.36], [-9.43, 15.11, 53.6], [-12.4, 10.97, 51.83], [-14.68, 11.3, 50.16], [-9.6, 14.88, 48.27], [-12.32, 11.06, 46.76], [-14.67, 11.33, 43.67], [-9.56, 14.97, 42.15], [-12.28, 11.13, 40.3], [-14.78, 11.17, 38.61], [-9.43, 15.11, 36.85], [-12.4, 10.97, 35.09], [-14.69, 11.29, 33.39], [-9.65, 14.83, 31.53], [-12.35, 11.01, 30.02], [-10.83, 13.17, 60.39], [-10.0, 10.83, 58.86], [-8.47, 12.93, 57.04], [-10.98, 12.96, 55.36], [-9.89, 10.94, 53.6], [-8.6, 12.76, 51.83], [-10.87, 13.09, 50.16], [-10.06, 10.71, 48.27], [-8.52, 12.85, 46.76], [-10.87, 13.12, 43.67], [-10.03, 10.79, 42.15], [-8.48, 12.92, 40.3], [-10.98, 12.96, 38.61], [-9.89, 10.94, 36.85], [-8.6, 12.76, 35.09], [-10.89, 13.08, 33.4], [-10.11, 10.66, 31.56], [-8.54, 12.84, 29.99], [2.53, 3.62, 60.39], [-13.34, 13.22, 58.86], [-11.81, 15.32, 57.04], [2.37, 3.42, 55.36], [-13.23, 13.32, 53.6], [-11.94, 15.15, 51.83], [2.48, 3.55, 50.16], [-13.4, 13.09, 48.27], [-11.86, 15.24, 46.76], [2.49, 3.57, 43.67], [-13.37, 13.18, 42.15], [-11.82, 15.3, 40.3], [2.37, 3.42, 38.61], [-13.23, 13.32, 36.85], [-11.94, 15.15, 35.09], [2.48, 3.54, 33.4], [-13.46, 13.01, 31.55], [-11.85, 15.26, 30.0]], "largest_force_eV_per_A": 0.023}, "notes_on_the_results": {"warnings": ["The slab of Ge₂As₂Te₅ carries a field, by which its levels are put 0.19 eV lower at the interface than in its middle. The values are less sure for that.", "In r²SCAN's narrower gaps the two crystals' bands overlap, so charge that passes between them may make the offsets too small.", "The calculated cell of CsS differs in shape from its measured one by over 5%, so the fit and the strains may not be the real crystal's."]}, "run_times": ["structure search with the learned potential PET-MAD and D3 (260 atoms): 487 s on 16 vCPUs (AMD EPYC).", "r²SCAN+rVV10 potentials and edges of a bulk crystal in our DFT code, 2 runs (4 to 9 atoms): 5 to 10 s each on 16 vCPUs (AMD EPYC, Intel Xeon).", "HSE06 band edges of a bulk crystal in our DFT code, 2 runs (4 to 9 atoms): 7 to 16 s each on 16 vCPUs (AMD EPYC, Intel Xeon).", "r²SCAN+rVV10 relaxation of a slab in our DFT code (260 atoms): 2,333 s on 60 vCPUs (Intel Xeon).", "r²SCAN+rVV10 single point of a slab in our DFT code (260 atoms): 1,417 s on 60 vCPUs (Intel Xeon).", "r²SCAN+rVV10 relaxation of a slab in our DFT code, 2 runs (80 to 180 atoms): 48 to 454 s each on 16 vCPUs (AMD EPYC).", "r²SCAN+rVV10 single point of a slab in our DFT code, 2 runs (80 to 180 atoms): 59 to 338 s each on 16 vCPUs (AMD EPYC).", "r²SCAN+rVV10 relaxation of a slab in our DFT code, with no result as it stopped with an error, 2 runs: 650 to 796 s each on 16 vCPUs (AMD EPYC, Intel Xeon)."]}